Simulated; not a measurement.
{"formula": "Ba3Pt3In", "space_group": "C2/m", "property": "relaxed structure and formation energy", "method": {"name": "r²SCAN", "program": "our DFT code", "known_error": "On alloys and other crystals with few anions or none in our tests, it missed measured formation enthalpies by 0.05 eV per atom and volumes by 1.5% on average. Its competing phases and elements may have used any of our builds. Put on one zero, their energies agreed within 0.13 meV per atom in nine of ten, but about one magnetic run in fifty ended in another state."}, "notes": ["A learned potential took the relaxation's first steps, and DFT finished it. No distortion of lower symmetry was looked for, except any that an order of spins or orbitals brings, so the crystal may be unstable against one.", "The values with spin–orbit coupling rest on a further run, with no atom moved. All the others leave it out. In our tests on six compounds, our DFT code and VASP differed by 0.01 eV per atom on average in the coupling's effect on the formation energy.", "The hull is built from a list of measured and predicted phases of these elements, in the same method. Most of those were relaxed by a learned potential and then loosely by DFT, which in a few left the potential's cell as it was.", "In our tests the cohesive energies of 22 transition metals missed by 0.4 eV per atom on average, and a compound carries its elements' errors in proportion.", "The states at the Fermi level are averaged over about 0.1 eV.", "A label such as Ba1 counts that element's sites, in the structure's order.", "The formation energy is relative to bcc Ba, fcc Pt and tetragonal In.", "Our list of phases has no other structure of this formula, so none was compared."], "values": {"formation_energy_eV_per_atom": -0.822, "energy_above_hull_meV_per_atom": 42, "cohesive_energy_eV_per_atom": 4.47, "band_gap_eV": 0.0, "states_at_fermi_level_per_eV_per_atom": 0.46, "unenhanced_sommerfeld_coefficient_mJ_per_K2_per_mol_of_atoms": 1.07, "density_g_per_cm3": 9.12, "volume_Å3_per_atom": 28.93, "magnetic_order": "none", "formation_energy_with_spin_orbit_eV_per_atom": -0.776, "band_gap_with_spin_orbit_eV": 0.0, "states_at_fermi_level_with_spin_orbit_per_eV_per_atom": 0.45, "dimensions_of_bonding": 3, "is_polar": false, "nearest_neighbours_Å": {"Pt–Pt": 2.75, "Pt–In": 2.77, "Ba–Pt": 3.21}, "neighbours": {"Ba1": "6 Pt (2 at 3.26, 2 at 3.31 and 2 at 3.43 Å), 4 In (2 at 3.48, 1 at 3.58 and 1 at 3.64 Å) and 2 Ba at 3.98 Å", "Ba2": "7 Pt (2 at 3.26, 4 at 3.43 and 1 at 3.56 Å) and 8 Ba at 3.94 to 4.37 Å", "Ba3": "6 Pt at 3.21 to 3.83 Å, 2 In at 3.71 Å and 3 Ba (1 at 3.94 and 2 at 3.98 Å)", "Pt1": "1 Pt at 2.75 Å, 3 In (2 at 2.77 and 1 at 2.80 Å) and 5 Ba (2 at 3.31, 2 at 3.43 and 1 at 3.49 Å)", "Pt2": "2 Pt at 2.87 and 2.88 Å (106° apart) and 7 Ba at 3.21 to 3.56 Å", "Pt3": "1 In at 2.84 Å, 1 Pt at 2.87 Å (In–Pt–Pt 119°) and 7 Ba at 3.25 to 3.83 Å", "In": "4 Pt (2 at 2.77, 1 at 2.80 and 1 at 2.84 Å), 2 In at 3.46 Å and 6 Ba at 3.48 to 3.71 Å"}, "lowest_mixture_of_other_formulas": [{"formula": "BaPt", "space_group": "P6_3/mmc", "share_of_atoms": 0.571, "formation_energy_eV_per_atom": -0.893, "structure_is_from": "the Materials Project"}, {"formula": "BaPtIn", "space_group": "P2_13", "share_of_atoms": 0.429, "formation_energy_eV_per_atom": -0.826, "structure_is_from": "Alexandria"}], "energy_above_that_mixture_meV_per_atom": 42}, "structure": {"cell": {"a": 12.28, "b": 4.535, "c": 15.711, "beta": 112.2}, "sites": [["Ba", "4i", 0.0114, 0, 0.3716], ["Ba", "4i", 0.1011, 0, 0.9259], ["Ba", "4i", 0.2375, 0, 0.2264], ["Pt", "4i", 0.3791, 0, 0.4652], ["Pt", "4i", 0.3895, 0, 0.9227], ["Pt", "4i", 0.4452, 0, 0.761], ["In", "4i", 0.2595, 0, 0.5856]], "relaxed_in": "r²SCAN", "before_relaxation": {"source": "a calculated one from the Alexandria database", "space_group": "C2/m", "cell": {"a": 12.305, "b": 4.608, "c": 15.84, "beta": 111.82}, "sites": [["Ba", "4i", 0.0132, 0, 0.3733], ["Ba", "4i", 0.1022, 0, 0.9253], ["Ba", "4i", 0.2389, 0, 0.2265], ["Pt", "4i", 0.3785, 0, 0.4638], ["Pt", "4i", 0.3933, 0, 0.9228], ["Pt", "4i", 0.4445, 0, 0.7615], ["In", "4i", 0.2604, 0, 0.5865]]}}, "notes_on_the_results": {"notes": ["No lower state came from starting with parallel spins."]}, "run_times": {"relaxation_and_ground_state": ["The learned potential PET-MAD, first guess at the structure, which DFT may not use (14 atoms): 13 s on 4 vCPUs (AMD EPYC).", "Our DFT code, r²SCAN single point (14 atoms, 25 k-points, spin-polarised): 35 s on 4 vCPUs (Intel Xeon).", "Our DFT code, r²SCAN single point, 4 runs (14 atoms): from 8 s (108 k-points, spin-polarised, light settings) to 19 s (288 k-points) on 16 vCPUs, summing to 55 s.", "Our DFT code, r²SCAN relaxation (14 atoms, 108 k-points, 6 steps): 30 s on 16 vCPUs (Intel Xeon).", "Our DFT code, r²SCAN single point with band energies (14 atoms, 120 k-points, bands at 178 k-points): 45 s on 16 vCPUs (Intel Xeon).", "Our DFT code, r²SCAN single point with density of states (14 atoms, 64 k-points, 512-point k-mesh for the density of states): 37 s on 16 vCPUs (Intel Xeon).", "Our DFT code, r²SCAN+SOC single point with density of states (14 atoms, 64 k-points, 512-point k-mesh for the density of states): 94 s on 16 vCPUs (Intel Xeon).", "Together these used 73 vCPU-minutes."]}}